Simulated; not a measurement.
{"film": "amorphous In–Ga–Zn oxide (In:Ga:Zn = 10:1:1)", "defect": "one added H", "method": "Plane-wave PAW DFT in VASP 6.6.1, with the potentials In_d, Ga_d_GW, Zn, O and H, at 450 eV, in a periodic amorphous cell of about 72 metal atoms, made self-consistent at the one k-point (¼, ¼, ¼). Each run begins with a rough one in PBEsol, which in a charged cell gives a BRMIX warning, as it starts from neutral atoms. Every run is a single point at a structure that r²SCAN relaxed in our DFT code, in a cell that a learned potential had quenched. A defect's structure is a minimum from a search about one site. It needn't be the lowest there, nor its charge the stable one. The cell has one defect for about 100 O, and a uniform background cancels any charge. Its O are matched to the perfect film's by the least movement, which also names any vacant site, and a distance from the defect is from the nearest of that site and its H. The O K edge is the absorption of X-rays by one O's 1s electron, in the dipole approximation, as the mean of three polarisations. The cell is made self-consistent, without spin, with a whole 1s electron or half of one taken from that O and from the cell, in the meta-GGA r²SCAN or LAK. With that density held, the empty levels are found at four special k-points. A line's energy is its level, plus the cost in total energy of the whole hole in the same functional, plus one constant for each method, which puts crystalline ZnO's highest peak at 537.6 eV, the median of seven published spectra, which span 1.1 eV. Lines are Gaussians, 1 eV wide at half height, and there are no vibrations or excitations of a second electron. Everything is for 528 to 548 eV. The edge is where the cross-section first reaches 0.25 Mb, the mean energy is weighted by it, and a peak is a maximum that stands out by 3% of the highest. An initial-state shift is the depth of r²SCAN's 1s level with no hole, less the mean in the perfect cell. For that, the levels of the half of the atoms that lie furthest from the defect are aligned with the perfect cell's. The O is the hydroxyl's, or at a vacancy the one within 4 Å whose level the vacancy changes most, up or down. It's compared with the O at the same site of the perfect film. A film's spectrum would be the mean over all its O. The initial-state shifts aren't corrected for the charged defect's periodic images or background. In, Ga and Zn count as bonded to O within 2.65, 2.35 and 2.5 Å, and to H within 2.45, 2.2 and 2.25, and H to O within 1.3.", "film's_making": "The film is modelled by 7 cubic, periodic and stoichiometric cells of 177 atoms, with no surface and no hydrogen of their own. A learned potential cooled each from a melt, at 30 K/ps from 1,900 to 700 K, at no pressure. Most compositions were cooled more slowly, but those like this one then tend to crystallise. 1 more of this film's cells was dropped for beginning to crystallise. r²SCAN relaxed the cells to zero pressure, though a cube keeps a shear stress of about 1 GPa, and aged them: it put a vacancy (neutral, and +2) or a proton at each O, or a hydride beside each metal atom, relaxed, undid that and relaxed again, and kept any form that was over 0.04 eV lower with no O–O or metal–metal bond. A wider search can still find lower ones. A sputtered or ALD film isn't made so, and its structure may differ.", "known_errors": "At three sites in r²SCAN with a whole hole, a 3×3×3 mesh in place of the four k-points changed the cross-section by 1% on average, and moved the edge and peaks by at most 0.1 eV, though a faint peak can come or go. No larger cell was tried, and no second code has repeated a spectrum.", "lab_check": "Six measured peaks of crystalline β-Ga₂O₃, In₂O₃ and Mg(OH)₂ were compared with our nearest ones. On the scale that we had fixed beforehand, from the highest peaks of ZnO and MgO, r²SCAN's with a whole hole were 1.0 eV off on average, or 30% of the peaks' spacing, which misses our bar of 15%. That matched different peaks of MgO, so after seeing the spectra we set the scale here on ZnO alone. On it the miss is 0.5 eV (15%) with a whole hole in either functional, which is no fresh test. Half a hole does as well on the oxides, but gives no separate first peak in the hydroxide. The heights weren't checked, and we found no measured spectrum of a film like these or of a defect.", "series": "O K edges: added H atoms in amorphous In–Ga–Zn oxide (In:Ga:Zn = 10:1:1)", "cell": {"name": "cell 5, site 78", "atoms_with_no_defect": "In60 Ga6 Zn6 O105", "side_Å": 13.35, "film's_density_g/cm³": 6.57}, "charge": "+1", "hydrogen_is": "a hydroxyl", "atoms_within_4_Å_of_the_defect_or_described_below,_by_their_numbers_in_this_cell,_xyz_in_Å": "H 177: 0.00 0.00 0.00; O 77: 0.73 -0.49 0.40; O 170: -1.23 1.08 -2.02; O 112: -2.05 -1.55 -0.59; In 15: 2.45 -0.52 -0.89; In 23: 0.00 -2.15 1.59; O 138: 0.52 2.08 1.61; O 76: 1.00 -1.19 -2.36; In 34: 1.96 0.58 2.06; Zn 68: -2.82 0.08 -1.20; O 72: 1.59 2.14 -1.60; In 31: -0.32 2.85 -1.28; O 144: -2.89 0.98 0.79; O 78: 0.48 -0.65 3.08; In 51: -1.49 2.02 2.09; In 20: -0.80 -2.51 -1.98; O 156: 0.33 -3.31 -0.16; O 153: 3.26 0.94 0.39; In 22: -0.25 0.09 -3.61; O 161: -2.02 -2.39 1.99; O 98: -1.67 3.35 0.29; O 141: 3.16 -2.21 0.22", "O": "atom 77", "is": "a hydroxyl's O", "neighbours_(and_how_many_O_each_metal_has)": "In at 2.15 Å (5 O), In at 2.16 Å (5 O), In at 2.33 Å (6 O); H at 0.968 Å", "from_the_defect_Å": 0.97, "in_the_perfect_film": "In at 2.04 Å (6 O), In at 2.05 Å (5 O), In at 2.11 Å (6 O)", "moved_from_there_Å": 0.2, "initial-state_shift_in_r²SCAN_eV": 1.05, "of_which_the_change_from_the_perfect_film_eV": 1.67, "absorption_in_the_perfect_film": {"cross-section_in_Mb_at_every_0.5_eV_from_528_eV": {"r²SCAN, whole hole": "0.00 0.00 0.00 0.01 0.03 0.08 0.17 0.29 0.49 0.75 0.95 0.97 0.80 0.58 0.46 0.45 0.48 0.58 0.67 0.67 0.65 0.66 0.68 0.68 0.69 0.65 0.58 0.51 0.46 0.42 0.36 0.32 0.34 0.34 0.33 0.34 0.34 0.36 0.37 0.35 0.35", "r²SCAN, half a hole": "0.00 0.00 0.01 0.04 0.07 0.13 0.20 0.31 0.48 0.70 0.91 1.09 0.97 0.68 0.54 0.53 0.60 0.70 0.73 0.73 0.72 0.73 0.77 0.83 0.86 0.81 0.73 0.67 0.63 0.54 0.45 0.42 0.41 0.39 0.39 0.38 0.40 0.40 0.39 0.40 0.40", "LAK, whole hole": "0.00 0.00 0.00 0.01 0.04 0.08 0.17 0.29 0.48 0.72 0.92 0.96 0.81 0.60 0.47 0.44 0.47 0.58 0.66 0.64 0.62 0.63 0.65 0.66 0.65 0.61 0.55 0.50 0.44 0.40 0.35 0.32 0.34 0.34 0.33 0.33 0.33 0.35 0.36 0.35 0.34"}, "peaks_in_eV_(and_Mb)": {"r²SCAN, whole hole": "533.2 (0.99), 537.2 (0.68), 539.2 (0.69)", "r²SCAN, half a hole": "533.6 (1.10), 539.9 (0.86)", "LAK, whole hole": "533.3 (0.97), 537.1 (0.66), 539.2 (0.66)"}, "edge_eV": {"r²SCAN, whole hole": 531.36, "r²SCAN, half a hole": 531.27, "LAK, whole hole": 531.36}, "mean_energy_eV": {"r²SCAN, whole hole": 538.47, "r²SCAN, half a hole": 538.61, "LAK, whole hole": 538.45}}, "absorption_with_the_defect": {"cross-section_in_Mb_at_every_0.5_eV_from_528_eV": {"r²SCAN, whole hole": "0.00 0.00 0.00 0.00 0.00 0.00 0.00 0.00 0.01 0.03 0.08 0.18 0.38 0.76 1.29 1.67 1.42 0.94 0.66 0.61 0.66 0.73 0.73 0.66 0.64 0.68 0.73 0.72 0.67 0.63 0.56 0.49 0.44 0.40 0.39 0.35 0.34 0.37 0.37 0.37 0.34", "r²SCAN, half a hole": "0.00 0.00 0.00 0.00 0.00 0.00 0.00 0.00 0.02 0.04 0.08 0.15 0.26 0.46 0.71 0.98 1.18 1.10 0.89 0.79 0.82 0.91 0.89 0.83 0.81 0.87 0.90 0.86 0.85 0.82 0.73 0.63 0.57 0.56 0.51 0.44 0.43 0.43 0.43 0.38 0.37", "LAK, whole hole": "0.00 0.00 0.00 0.00 0.00 0.00 0.00 0.00 0.01 0.03 0.09 0.20 0.43 0.80 1.31 1.65 1.39 0.92 0.66 0.60 0.61 0.68 0.69 0.63 0.60 0.62 0.68 0.71 0.66 0.62 0.56 0.50 0.44 0.39 0.37 0.35 0.33 0.35 0.37 0.37 0.34"}, "peaks_in_eV_(and_Mb)": {"r²SCAN, whole hole": "535.5 (1.67), 538.7 (0.75), 541.2 (0.74)", "r²SCAN, half a hole": "536.1 (1.19), 538.6 (0.92), 540.9 (0.90)", "LAK, whole hole": "535.5 (1.65), 538.8 (0.70), 541.4 (0.71)"}, "edge_eV": {"r²SCAN, whole hole": 533.72, "r²SCAN, half a hole": 533.96, "LAK, whole hole": 533.63}, "mean_energy_eV": {"r²SCAN, whole hole": 539.42, "r²SCAN, half a hole": 540.09, "LAK, whole hole": 539.37}}, "change_from_the_perfect_film_eV": {"edge": {"r²SCAN, whole hole": 2.36, "r²SCAN, half a hole": 2.69, "LAK, whole hole": 2.27}, "mean energy": {"r²SCAN, whole hole": 0.95, "r²SCAN, half a hole": 1.48, "LAK, whole hole": 0.92}}, "run_times": ["r²SCAN ground state, with core levels and field gradients, in VASP, 2 runs (177 to 178 atoms): 698 to 831 s each on 16 vCPUs (AMD EPYC).", "r²SCAN single point with a core hole, and its absorption at that density, in VASP, 2 runs (177 to 178 atoms): 2,335 to 2,489 s each on 16 vCPUs (AMD EPYC).", "r²SCAN single point with half a core hole, and its absorption at that density, in VASP, 2 runs (177 to 178 atoms): 2,521 to 2,866 s each on 16 vCPUs (AMD EPYC).", "LAK single point with a core hole, and its absorption at that density, in VASP, 2 runs (177 to 178 atoms): 2,528 to 2,973 s each on 16 vCPUs (AMD EPYC).", "LAK ground state, with core levels and field gradients, in VASP, 2 runs (177 to 178 atoms): 804 to 1,012 s each on 16 vCPUs (AMD EPYC, Intel Xeon)."]}